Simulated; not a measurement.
{"formula": "TlSrNpBr6", "space_group": "P-31c", "property": "electric field gradients and quadrupole couplings", "method": {"name": "r²SCAN+U (U = 1 eV on Np)", "program": "dft", "known_error": "In our tests on 74 crystals, none a known magnet or with a U, 83 quadrupole couplings lay typically 10% from the measured ones, but small ones can be far off, and in four salts with nearly degenerate d orbitals Fe's Mössbauer splittings were mostly 1.6 to 3 times too large."}, "notes": ["The gradients are for atoms at rest. Vzz is the tensor's principal value of largest size. A coupling is the size of eQVzz/h, for the isotope's tabulated quadrupole moment Q (Stone, IAEA, INDC(NDS)-0833, 2021).", "Spin–orbit coupling is left out, which can move the gradients at and beside Tl and Np. In our tests it moved some heavy elements' by next to nothing, and Bi's in Bi₂Se₃ by over half.", "We haven't compared a gradient at Tl with measurement, so the known error doesn't cover it.", "The gradients are those of the magnetic state, whose order, uneven filling of the orbitals or slight distortion can give a site a gradient or an asymmetry that the structure's symmetry forbids. Where it makes a site's atoms differ, the largest is given. An NQR line leaves out the hyperfine field of that order, which would split it.", "The remaining notes are on the crystal's structure and ground state.", "The ground state's moments on neptunium are the spins alone, without the orbital moments that spin–orbit coupling brings. The real moments on neptunium, and their order, may be quite different, or they may vanish.", "With spin–orbit coupling a gap in r²SCAN+U is usually too narrow, so it needn't be nearer the real one than the gap without.", "r²SCAN+U can choose the wrong magnetic order, or give one to a crystal that really has none."], "caution": "The crystal's structure or ground state is in some doubt; see the notes after the results.", "values": {"sites": {"Tl": {"Vzz_1e21_V_per_m2": 1.33, "asymmetry": 0.0}, "Sr": {"Vzz_1e21_V_per_m2": 1.71, "asymmetry": 0.0, "isotope": "87Sr", "quadrupole_coupling_size_MHz": 12.6, "highest_NQR_line_MHz": 2.1}, "Np": {"Vzz_1e21_V_per_m2": null}, "Br": {"Vzz_1e21_V_per_m2": -7.82, "asymmetry": 0.73, "Vzz_axis": "at 85° to its shortest bond (to Np)", "isotope": "79Br", "quadrupole_coupling_size_MHz": 58.4, "highest_NQR_line_MHz": 31.7}}}, "structure": {"cell": {"a": 7.811, "c": 13.683}, "sites": [["Tl", "2b", 0, 0, 0], ["Sr", "2c", "1/3", "2/3", 0.25], ["Np", "2d", "2/3", "1/3", 0.25], ["Br", "12i", 0.0129, 0.3682, 0.6309]], "relaxed_in": "r²SCAN+U (U = 1 eV on Np)", "starting_structure": "a calculated one from the Alexandria database"}, "ground_state": {"method": "r²SCAN+U", "program": "dft", "energy_above_hull_meV_per_atom": 46, "magnetic_order": "ferromagnetic", "kind_of_order_is_decided_in_this_method": false}, "notes_on_the_results": {"notes": ["In 10²¹ V/m², Vzz comes out as +8.18 (asymmetry 0.00) at Np. That isn't given as a value, since the f shell may be partly filled, and this calculation can't be relied on for which of its orbitals are filled.", "By Löwdin's projections, Br's p orbital along the axis of Vzz holds 1.86 electrons, and the two across it 1.77 each on average. These counts move charge from anions to cations, so they compare only between sites with like neighbours, and to about 0.03 electron. In our tests an imbalance of under 0.2 electron followed the gradient poorly.", "The remaining notes are on the crystal's structure and ground state.", "The magnetic order is undecided, since the lowest states are too close to rank with confidence. The spins lie 7.8 Å or more apart and hardly couple, so they would be paramagnetic at all but the lowest temperatures.", "The electrons with a U may settle in several states, and this is the lowest that a search found in this cell."]}, "run_times": {"this_property": ["r²SCAN+U single point with electric field gradients (18 atoms, 75 k-points, spin-polarised): 45 s on 16 vCPUs (Intel Xeon).", "r²SCAN+U single point (18 atoms, 75 k-points, spin-polarised): 54 s on 16 vCPUs (Intel Xeon).", "Together these used 26 vCPU-minutes."]}}